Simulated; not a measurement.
{"formula": "AgZnAsS3", "space_group": "Cc", "property": "elastic stiffness", "method": {"name": "r²SCAN, from the stresses under strains of about 1% with the atoms relaxed, at 0 K", "program": "dft", "known_error": "In our tests of r²SCAN on semiconductors and insulators without moments, the bulk modulus was typically 6% from the measured one (167 crystals), and the shear modulus 4%, mostly too high (57)."}, "notes": ["The constants are the independent ones, in Voigt's notation, with x along a and y in the plane of a and b.", "The first three moduli are a polycrystal's, as Hill's means of Reuss's and Voigt's bounds, and they give the sound speeds and the Debye temperature. The hydrostatic bulk modulus is a single crystal's, in the limit of zero pressure. The minimum conductivity is Cahill's estimate of what vibrations alone would carry in the same solid fully disordered, at high temperature, and isn't the crystal's.", "An elastically stable crystal can still have unstable vibrations.", "The remaining notes are on the crystal's structure and ground state.", "r²SCAN puts Cu's and Ag's filled d levels too high, so such a compound's gap is typically 0.6 to 1.1 eV too narrow, and can close."], "values": {"bulk_modulus_GPa": 47.1, "shear_modulus_GPa": 22.7, "young_modulus_GPa": 58.6, "poisson_ratio": 0.29, "elastically_stable": true, "elastic_constants_GPa": {"C11": 95.3, "C12": 36.3, "C13": 26.6, "C22": 92.8, "C23": 28.7, "C33": 67.5, "C44": 19.2, "C55": 18.5, "C66": 29.5, "C15": 2.6, "C25": -7.1, "C35": -8.4, "C46": -8.8}, "density_g_per_cm3": 4.54, "hydrostatic_bulk_modulus_GPa": 45.4, "bulk_modulus_bounds_GPa": [45.4, 48.8], "shear_modulus_bounds_GPa": [21.0, 24.4], "universal_anisotropy_index": 0.88, "bulk_over_shear_modulus": 2.08, "young_moduli_along_x_y_z_GPa": [74.2, 71.6, 52.7], "linear_compressibilities_along_x_y_z_per_TPa": [4.95, 5.89, 11.2], "longitudinal_sound_speed_km_per_s": 4.13, "transverse_sound_speed_km_per_s": 2.23, "mean_sound_speed_km_per_s": 2.49, "debye_temperature_K": 269, "minimum_lattice_thermal_conductivity_W_per_m_K": 0.63}, "structure": {"cell": {"a": 6.578, "b": 11.089, "c": 7.619, "beta": 115.04}, "sites": [["Ag", "4a", 0, 0.0425, 0], ["Zn", "4a", 0.0293, 0.2865, 0.5298], ["As", "4a", 0.4974, 0.1364, 0.5012], ["S", "4a", 0.379, 0.3708, 0.1547], ["S", "4a", 0.423, 0.2706, 0.7038], ["S", "4a", 0.4261, 0.0338, 0.1248]], "relaxed_in": "r²SCAN", "starting_structure": "a calculated one from the Alexandria database"}, "ground_state": {"method": "r²SCAN", "program": "dft", "energy_above_hull_meV_per_atom": 35, "magnetic_order": "none"}, "run_times": {"this_property": ["r²SCAN relaxation in a fixed cell for the elastic constants, 9 runs (12 atoms, 84 k-points): from 14 s (3 steps) to 38 s (6 steps) on 16 vCPUs (AMD EPYC), summing to 3.9 min."]}}